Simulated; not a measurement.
{"formula": "BaMnS3", "space_group": "C2/c", "property": "magnetic ordering temperature, exchange couplings and magnons", "method": {"name": "r²SCAN linear response, with a classical Monte Carlo", "program": "The DFT code and UppASD 6.0.2"}, "notes": ["The spins are turned slightly, with all the electrons free to relax, and the energy is mapped on E = −Σ J e·e over pairs of unit vectors, so a positive J favours parallel spins.", "The Curie–Weiss temperature is much rougher than an ordering temperature, and can have the wrong sign where couplings compete.", "A coupling's neighbours are the number of such pairs that an atom of its first site has, on average.", "With the same couplings, quantum spins S would have mean-field and Curie–Weiss temperatures (S + 1)/S times as large as these classical ones.", "The remaining notes are on the crystal's structure and ground state.", "r²SCAN can choose the wrong magnetic order, or give one to a crystal that really has none."], "caution": "Some of these results are doubtful; see the notes after them.", "values": {"neel_temperature_K": 73, "mean_field_temperature_K": 193, "curie_weiss_temperature_K": -188, "model_keeps_the_order": true, "magnon_bandwidth_meV": 37, "fastest_magnon_speed_km_per_s": 15, "mean_spins_with_what_they_induce_μB": {"Mn": 2.91}, "chief_couplings": [{"pair": "Mn–Mn", "distance_Å": 2.9, "neighbours": 2, "spins": "opposed", "J_meV": -21.2}, {"pair": "Mn–Mn", "distance_Å": 5.8, "neighbours": 2, "spins": "parallel", "J_meV": 1.0}, {"pair": "Mn–Mn", "distance_Å": 6.69, "neighbours": 4, "spins": "opposed", "J_meV": -1.6}, {"pair": "Mn–Mn", "distance_Å": 6.72, "neighbours": 2, "spins": "parallel", "J_meV": -1.2}]}, "structure": {"cell": {"a": 6.718, "b": 11.58, "c": 5.799, "beta": 95.71}, "sites": [["Ba", "4e", 0, 0.3317, 0.25], ["Mn", "4a", 0, 0, 0], ["S", "4e", 0, 0.8402, 0.25], ["S", "8f", 0.2393, 0.0787, 0.2778]], "relaxed_in": "r²SCAN", "starting_structure": "a calculated one from the Open Quantum Materials Database"}, "ground_state": {"method": "r²SCAN", "program": "dft", "energy_above_hull_meV_per_atom": 0, "magnetic_order": "antiferromagnetic"}, "notes_on_the_results": {"notes": ["In this calculation it is an insulator, with a gap of 0.51 eV. That is judged on a k-mesh, between whose points so narrow a gap may close.", "All of one atom's couplings add up to: Mn +50.0 meV. In such a sum each counts as positive where it favours this order. The model fades them out between 7 and 14 Å, and each sum is of the faded ones, though the chief couplings are given whole. In the model, parallel spins lie 49 meV per spin above this order, with the structure held.", "This order isn't quite stable in the model, but cooling it in UppASD finds nothing that is lower by a thousandth of its energy.", "In one direction its order has next to no stiffness, since its layers or chains are hardly coupled or since couplings cancel, and a lone layer or chain of such spins never quite orders. So the Monte Carlo's figure is only an estimate: the temperature at which the order spreads across the finite sample that was simulated, or across one of its layers. Whether and where the real crystal orders would depend on its anisotropy and on quantum fluctuations, which are left out.", "The magnons are from linear spin-wave theory without anisotropy. The long waves' speed in the slowest direction couldn't be settled.", "The response is on a k-mesh of 64 points, with a smearing of 0.05 eV.", "For Cr, Mn, Fe and Ni, r²SCAN's couplings are usually too strong (judging by Alaei et al., arXiv:2504.15764). Classical spins order too low, which partly hides that in the temperature.", "The remaining notes are on the crystal's structure and ground state.", "Without a U, the gap in r²SCAN of a compound with moments on an open d shell can be several times too narrow."]}, "run_times": {"this_property": ["r²SCAN single point (20 atoms, 40 k-points, spin-polarised, light settings): 9 s on 16 vCPUs (AMD EPYC).", "r²SCAN single point with exchange couplings (20 atoms, 64 k-points, spin-polarised): 2.4 min on 16 vCPUs (Intel Xeon).", "UppASD, classical Heisenberg Monte Carlo temperature scan with the model's ground state and spin waves (4 spins and 224 couplings per cell, supercells of some thousands of spins): 3.4 min on 2 vCPUs (Intel Xeon).", "Together these used 47 vCPU-minutes."]}}